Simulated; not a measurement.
{"formula": "Mn2RhZn", "space_group": "F-43m", "property": "magnetic ground state among collinear orders", "method": {"name": "r²SCAN", "program": "dft", "known_error": "On metals of V to Ni other than oxides and halides in our tests, it told rightly whether a magnet has a net moment or is an antiferromagnet in 82 of 96, made strong magnets' net moments 14% too large on average, and gave moments to 13 of 22 that have no magnetic order. Its competing phases and elements may have used any of our builds. Put on one zero, their energies agreed within 0.13 meV per atom in nine of ten, but about one magnetic run in fifty ended in another state."}, "notes": ["The moments are spins alone, and a site's is that within a sphere whose radius is about 0.4 of its atom's shortest bond.", "A label such as Mn1 counts that element's sites, in the structure's order.", "Plain r²SCAN's moments in the antiferromagnetic metals that we tested were about right where the measured ones are large, but 1 to 2 μB too high where those are about 2 μB or less. Plain r²SCAN also gives moments, small or large, to many metals that have no magnetic order.", "r²SCAN's large moments on Mn made several metals' volumes over 5% too large in our tests."], "caution": "Some of these results are doubtful; see the notes after them.", "structure": {"cell": {"a": 6.056}, "sites": [["Mn", "4a", 0, 0, 0], ["Mn", "4c", 0.25, 0.25, 0.25], ["Rh", "4b", 0.5, 0.5, 0.5], ["Zn", "4d", 0.75, 0.75, 0.75]], "relaxed_in": "r²SCAN", "starting_structure": "a calculated one from the Alexandria database"}, "values": {"magnetic_order": "antiferromagnetic", "kind_of_order_is_decided_in_this_method": true, "net_moment_μB_per_formula_unit": 0.0, "site_moments_μB": {"Mn1": [3.74, -3.74], "Mn2": [3.79, -3.79], "Rh": [0.23, -0.23]}, "list_of_orders": [{"order": "spins opposed in all of the Mn1–Mn2 pairs at 2.63 Å, none of the Mn1–Mn1 pairs at 4.29 Å and all of the Mn1–Mn2 pairs at 5.04 Å", "energy_meV_per_magnetic_atom": -112}, {"order": "the ground state's order (spins opposed in 3/4 of the Mn1–Mn2 pairs at 2.63 Å, half of the Mn1–Mn1 pairs at 4.29 Å and 1/4 of the Mn1–Mn2 pairs at 5.04 Å)", "energy_meV_per_magnetic_atom": -109}, {"order": "spins opposed in 3/4 of the Mn1–Mn2 pairs at 2.63 Å, half of the Mn1–Mn1 pairs at 4.29 Å and 5/12 of the Mn1–Mn2 pairs at 5.04 Å", "energy_meV_per_magnetic_atom": -88}, {"order": "parallel spins", "energy_meV_per_magnetic_atom": 0}]}, "ground_state": {"method": "r²SCAN", "program": "dft", "energy_above_hull_meV_per_atom": 30}, "notes_on_the_results": {"notes": ["By their coarse meshes of k-points, the list's energies can be several meV off.", "Spins are opposed in 3/4 of the Mn1–Mn2 pairs at 2.62 Å.", "This is the lowest state found from nine collinear starts. The list's distances and energies, per Mn, are from rougher runs with fewer k-points, on the structure relaxed from parallel spins. With the two compared states relaxed and with the full k-points, this state lies 123 meV per Mn below parallel spins. The order that is lowest in the list ends 11.0 meV per Mn above this one. The list leaves out further states, from −83 up.", "In its magnetic order, a distortion strains the crystal by up to 1.2% and shifts atoms by up to 0.05 Å, which is averaged out in the structure that is given."]}}